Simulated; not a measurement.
{"material": "Fm-3m LaSe(100) on P-6m2 MoP(10-11)", "family": "joints between two conductors", "design": {"substrate": "MoP", "film": "LaSe", "fit": 1}, "method": "One abrupt interface between two stoichiometric slabs in vacuum, at 0 K, with the film strained to the substrate. Indices are on the axes of each space group's standard setting. Each crystal was relaxed beforehand in r²SCAN+rVV10 in VASP. The learned potential PET-MAD ranked its faces and endings, and with D3 chose the arrangement, and but for magnetic metals and some other magnets set the film's thinning and inner displacements and each slab's far face, which DFT holds as they are. r²SCAN+rVV10 in our DFT code (PAW, 480 eV, dipole correction) relaxed up to 6 Å on each side of the interface, and the same atoms of each slab alone, for up to three pairs of endings. The values are those of the pair with the highest work of separation less the cost of its two cuts, which is the potential's less what the bare slabs gain in DFT.", "check_against_measurements": {"summary": "The works were compared with published values for 30 pairs. The 6 pairs of solid elements, whose values rest on estimated surface energies, were 0.27 J/m² off (root mean square), but the 24 of a metal on a carbide, nitride or boride, mostly measured as liquid drops and then raised by 28% (the median by which the solid metals' calculated surface energies exceed their liquids' measured surface tensions), were 1.3 J/m² too high on average, and their differences hardly beat predicting none (1.15 against 1.26 J/m²). The work functions of 41 faces, nearly all of elements, were 0.31 eV off, and 0.11 eV too low on average. Works between other compounds, and the distance, are unchecked. About a fifth of the library was added after this comparison: most of its magnets, ordered alloys and semimetals, every crystal of over 24 atoms, and those with Pr, Nd or a noble gas.", "properties": {"work of separation": {"bar": "missed, with an error in a change of 1.18 J/m², against a bar of 0.45 and 1.44 for predicting no change", "least_change_taken_as_resolved": "1.45 J/m²"}, "contact potential": {"bar": "missed, with an error in a change of 0.41 eV, against a bar of 0.30 and 0.82 for predicting no change", "least_change_taken_as_resolved": "0.45 eV"}}}, "warnings": ["Nothing tests how far the two crystals would react in time, or whether this interface could be grown. Other faces, endings or oxygen contents can give very different values."], "substrate": {"formula": "MoP", "space_group": "P-6m2", "lattice_lengths_A": [3.229, 3.229, 3.18], "face": "(10-11)", "cells_in_the_ending": 1, "outer_planes_before_relaxing": "Mo, P at 0.4 Å, Mo at 2.1 Å, P at 2.5 Å", "on_the_relaxed_bare_face": "each element's outermost atom lies at a depth of 0.0 Å for P and 0.0 Å for Mo", "bare_work_function_eV": 4.43}, "film": {"formula": "LaSe", "space_group": "Fm-3m", "lattice_lengths_A": [6.083, 6.083, 6.083], "face": "(100)", "cells_in_the_ending": 1, "outer_planes_before_relaxing": "LaSe, LaSe at 3.0 Å", "on_the_relaxed_bare_face": "each element's outermost atom lies at a depth of 0.0 Å for Se and 0.3 Å for La", "note": "The lattice lengths are the unstrained crystal's, and the bare levels the strained film's.", "bare_work_function_eV": 2.35}, "fit": "6 cells of LaSe(100) on 8 of MoP(10-11), with [011] along [10-1-2], in 109.4 Å² and 144 atoms; the film is strained by +0.1% and −1.6% in the plane and +0.4% along its normal", "values": {"work_of_separation_J_per_m2": 2.42, "shortest_distance_across_A": 2.7, "contact_potential_eV": -2.08}, "standard_errors": {}, "definitions": {"work_of_separation_J_per_m2": "The energy to part the interface into two relaxed slabs, with the film still strained.", "shortest_distance_across_A": "The shortest distance between an atom of the substrate and one of the film.", "contact_potential_eV": "The film's work function less the substrate's, on the bare faces that join."}, "search": ["the learned potential PET-MAD, with D3's dispersion, relaxed 32 placings, and has a work of separation of 2.38 J/m² for this one", "MoP ends, before relaxing and in one cell of its face, in Mo, P at 0.4 Å, Mo at 2.1 Å, P at 2.5 Å", "LaSe ends, before relaxing and in one cell of its face, in LaSe, LaSe at 3.0 Å"], "other_endings": [], "bonding": "shortest distance across 2.70 Å (Se–Mo, the film's atom first); contacts within 1.17 times their covalent radii and 0.7 Å of both atoms' shortest: Se–Mo 7.3 per nm² at 2.70–3.12 Å, La–P 9.1 per nm² at 2.81–3.46 Å, La–Mo 9.1 per nm² at 3.28–3.41 Å", "structure": {"cell_A": [[0.0, 8.469, 0.0], [-12.917, 0.0, 0.0], [0.0, 0.0, 35.84]], "symbols": "P Mo P Mo P Mo P Mo P Mo P Mo P Mo P Mo P Mo P Mo P Mo P Mo P Mo P Mo P Mo P Mo P Mo P Mo P Mo P Mo P Mo P Mo P Mo P Mo P Mo P Mo P Mo P Mo P Mo P Mo P Mo P Mo P Mo P Mo P Mo P Mo P Mo P Mo P Mo P Mo P Mo P Mo P Mo P Mo P Mo P Mo P Mo P Mo La Se La Se La Se La Se La Se La Se La Se La Se La Se La Se La Se La Se La Se La Se La Se La Se La Se La Se La Se La Se La Se La Se La Se La Se", "substrate_atoms": 96, "positions_from_the_learned_potential_A": [[-8.08, 5.41, 6.6], [-8.08, 7.85, 7.11], [-9.69, 7.21, 8.74], [-8.07, 5.37, 9.1], [-9.69, 4.77, 10.83], [-9.69, 7.19, 11.19], [-8.08, 6.59, 12.94], [-9.69, 4.78, 13.28], [-9.69, 8.4, 15.03], [-8.07, 6.61, 15.38], [-9.65, 5.87, 17.2], [-11.27, 4.08, 17.4], [-6.46, 1.17, 6.6], [-6.46, 3.62, 7.11], [-8.08, 2.97, 8.74], [-6.46, 1.14, 9.1], [-8.08, 0.54, 10.83], [-8.07, 2.96, 11.19], [-6.46, 2.35, 12.93], [-8.07, 0.55, 13.28], [-8.07, 4.17, 15.0], [-6.45, 2.34, 15.35], [-8.07, 1.65, 17.16], [-9.71, 8.32, 17.4], [-4.85, 5.41, 6.6], [-4.85, 7.85, 7.11], [-6.46, 7.21, 8.74], [-4.85, 5.37, 9.1], [-6.46, 4.77, 10.83], [-6.46, 7.19, 11.19], [-4.84, 6.59, 12.93], [-6.46, 4.78, 13.27], [-6.45, 8.4, 15.03], [-4.83, 6.61, 15.36], [-6.44, 5.97, 17.23], [-7.97, 4.09, 17.31], [-3.23, 1.17, 6.6], [-3.23, 3.62, 7.11], [-4.85, 2.97, 8.74], [-3.23, 1.14, 9.1], [-4.85, 0.54, 10.83], [-4.84, 2.96, 11.19], [-3.23, 2.36, 12.93], [-4.84, 0.55, 13.27], [-4.85, 4.17, 14.99], [-3.23, 2.37, 15.36], [-4.83, 1.66, 17.15], [-6.43, 8.36, 17.4], [-1.62, 5.41, 6.6], [-1.62, 7.85, 7.11], [-3.23, 7.21, 8.74], [-1.62, 5.37, 9.1], [-3.23, 4.77, 10.83], [-3.23, 7.19, 11.19], [-1.61, 6.59, 12.93], [-3.23, 4.78, 13.27], [-3.22, 8.41, 14.99], [-1.62, 6.57, 15.35], [-3.24, 5.89, 17.15], [-4.89, 4.1, 17.33], [-0.0, 1.17, 6.6], [-0.0, 3.62, 7.11], [-1.62, 2.97, 8.74], [-0.0, 1.14, 9.1], [-1.62, 0.54, 10.83], [-1.62, 2.96, 11.19], [-12.91, 2.36, 12.94], [-1.61, 0.55, 13.27], [-1.61, 4.16, 15.02], [-12.91, 2.38, 15.38], [-1.62, 1.73, 17.23], [-3.17, 8.33, 17.33], [-11.3, 5.41, 6.6], [-11.3, 7.85, 7.11], [-0.0, 7.21, 8.74], [-11.3, 5.37, 9.1], [-0.0, 4.77, 10.83], [-0.0, 7.19, 11.19], [-11.3, 6.59, 12.94], [-12.91, 4.78, 13.28], [-12.92, 8.41, 15.0], [-11.3, 6.58, 15.37], [-12.91, 5.89, 17.16], [-1.63, 4.12, 17.4], [-9.69, 1.17, 6.6], [-9.69, 3.62, 7.11], [-11.31, 2.97, 8.74], [-9.69, 1.14, 9.1], [-11.3, 0.54, 10.83], [-11.3, 2.96, 11.19], [-9.69, 2.36, 12.94], [-11.3, 0.55, 13.28], [-11.29, 4.16, 15.03], [-9.68, 2.35, 15.38], [-11.33, 1.64, 17.2], [-0.09, 8.33, 17.29], [-1.9, 8.35, 28.94], [-4.05, 6.23, 29.24], [-4.05, 6.23, 26.08], [-1.89, 8.35, 26.03], [-1.9, 8.34, 23.0], [-4.05, 6.23, 22.97], [-4.18, 6.24, 19.79], [-1.9, 8.23, 19.77], [-10.51, 8.35, 28.94], [-12.66, 6.23, 29.24], [-12.66, 6.23, 26.08], [-10.51, 8.35, 26.03], [-10.5, 8.35, 23.06], [-12.66, 6.24, 23.02], [-12.57, 6.23, 19.93], [-10.45, 8.34, 20.07], [-6.2, 8.35, 28.94], [-8.35, 6.23, 29.24], [-8.35, 6.23, 26.08], [-6.2, 8.35, 26.03], [-6.2, 8.35, 23.08], [-8.34, 6.22, 22.96], [-8.29, 6.28, 19.74], [-6.23, 8.43, 20.13], [-1.9, 4.12, 28.94], [-4.05, 2.0, 29.24], [-4.05, 1.99, 26.08], [-1.89, 4.11, 26.03], [-1.89, 4.12, 23.08], [-4.04, 2.0, 22.97], [-3.92, 2.01, 19.8], [-1.87, 4.19, 20.13], [-10.51, 4.12, 28.94], [-12.66, 2.0, 29.24], [-12.66, 1.99, 26.08], [-10.51, 4.11, 26.03], [-10.52, 4.11, 23.07], [-12.67, 1.98, 22.96], [-12.72, 2.04, 19.74], [-10.58, 4.11, 20.07], [-6.2, 4.12, 28.94], [-8.35, 2.0, 29.24], [-8.35, 1.99, 26.08], [-6.2, 4.11, 26.03], [-6.19, 4.11, 23.0], [-8.35, 2.01, 23.02], [-8.46, 1.99, 19.93], [-6.23, 3.99, 19.72]], "relaxed_positions_A": [[-8.08, 5.41, 6.6], [-8.08, 7.85, 7.11], [-9.69, 7.21, 8.74], [-8.07, 5.37, 9.1], [-9.69, 4.77, 10.83], [-9.69, 7.19, 11.19], [-8.07, 6.62, 12.95], [-9.69, 4.8, 13.28], [-9.69, 8.45, 15.03], [-8.08, 6.65, 15.4], [-9.66, 5.94, 17.22], [-11.28, 4.14, 17.43], [-6.46, 1.17, 6.6], [-6.46, 3.62, 7.11], [-8.08, 2.97, 8.74], [-6.46, 1.14, 9.1], [-8.08, 0.54, 10.83], [-8.07, 2.96, 11.19], [-6.46, 2.37, 12.94], [-8.08, 0.57, 13.28], [-8.07, 4.21, 15.0], [-6.45, 2.37, 15.37], [-8.08, 1.7, 17.16], [-9.71, 8.38, 17.43], [-4.85, 5.41, 6.6], [-4.85, 7.85, 7.11], [-6.46, 7.21, 8.74], [-4.85, 5.37, 9.1], [-6.46, 4.77, 10.83], [-6.46, 7.19, 11.19], [-4.85, 6.62, 12.94], [-6.46, 4.8, 13.27], [-6.46, 8.44, 15.02], [-4.84, 6.64, 15.38], [-6.45, 6.01, 17.25], [-8.01, 4.15, 17.33], [-3.23, 1.17, 6.6], [-3.23, 3.62, 7.11], [-4.85, 2.97, 8.74], [-3.23, 1.14, 9.1], [-4.85, 0.54, 10.83], [-4.84, 2.96, 11.19], [-3.23, 2.38, 12.94], [-4.84, 0.57, 13.28], [-4.86, 4.2, 15.0], [-3.23, 2.41, 15.38], [-4.83, 1.7, 17.16], [-6.45, 8.4, 17.46], [-1.62, 5.41, 6.6], [-1.62, 7.85, 7.11], [-3.23, 7.21, 8.74], [-1.62, 5.37, 9.1], [-3.23, 4.77, 10.83], [-3.23, 7.19, 11.19], [-1.62, 6.61, 12.94], [-3.23, 4.8, 13.28], [-3.22, 8.44, 15.0], [-1.62, 6.61, 15.37], [-3.24, 5.94, 17.16], [-4.87, 4.16, 17.35], [-0.0, 1.17, 6.6], [-0.0, 3.62, 7.11], [-1.62, 2.97, 8.74], [-0.0, 1.14, 9.1], [-1.62, 0.54, 10.83], [-1.62, 2.96, 11.19], [-12.92, 2.38, 12.95], [-1.61, 0.57, 13.27], [-1.62, 4.21, 15.02], [-12.91, 2.42, 15.4], [-1.62, 1.77, 17.25], [-3.2, 8.4, 17.36], [-11.3, 5.41, 6.6], [-11.3, 7.85, 7.11], [-0.0, 7.21, 8.74], [-11.3, 5.37, 9.1], [-0.0, 4.77, 10.83], [-0.0, 7.19, 11.19], [-11.3, 6.62, 12.95], [-12.91, 4.8, 13.28], [-12.92, 8.44, 15.0], [-11.3, 6.63, 15.39], [-12.91, 5.93, 17.16], [-1.62, 4.16, 17.46], [-9.69, 1.17, 6.6], [-9.69, 3.62, 7.11], [-11.31, 2.97, 8.74], [-9.69, 1.14, 9.1], [-11.3, 0.54, 10.83], [-11.3, 2.96, 11.19], [-9.69, 2.38, 12.95], [-11.3, 0.57, 13.28], [-11.3, 4.21, 15.03], [-9.69, 2.4, 15.39], [-11.33, 1.71, 17.22], [-0.05, 8.39, 17.31], [-1.91, 8.4, 28.94], [-4.06, 6.29, 29.24], [-4.06, 6.28, 26.08], [-1.91, 8.4, 26.03], [-1.92, 8.38, 23.0], [-4.08, 6.28, 22.96], [-4.2, 6.32, 19.8], [-1.9, 8.3, 19.82], [-10.52, 8.4, 28.94], [-12.67, 6.29, 29.24], [-12.67, 6.28, 26.08], [-10.52, 8.4, 26.03], [-10.49, 8.4, 23.06], [-12.66, 6.3, 23.02], [-12.59, 6.26, 19.94], [-10.48, 8.39, 20.08], [-6.21, 8.4, 28.94], [-8.36, 6.29, 29.24], [-8.36, 6.28, 26.08], [-6.21, 8.4, 26.03], [-6.22, 8.41, 23.09], [-8.35, 6.27, 22.94], [-8.3, 6.35, 19.75], [-6.23, 8.52, 20.15], [-1.91, 4.17, 28.94], [-4.06, 2.05, 29.24], [-4.06, 2.05, 26.08], [-1.91, 4.16, 26.03], [-1.9, 4.18, 23.09], [-4.04, 2.05, 22.97], [-3.92, 2.08, 19.81], [-1.89, 4.28, 20.15], [-10.52, 4.17, 28.94], [-12.67, 2.05, 29.24], [-12.67, 2.05, 26.08], [-10.52, 4.16, 26.03], [-10.54, 4.17, 23.07], [-12.68, 2.03, 22.94], [-12.73, 2.11, 19.75], [-10.56, 4.16, 20.09], [-6.21, 4.17, 28.94], [-8.36, 2.05, 29.24], [-8.36, 2.05, 26.08], [-6.21, 4.16, 26.03], [-6.2, 4.15, 23.0], [-8.37, 2.07, 23.02], [-8.46, 2.03, 19.93], [-6.23, 4.06, 19.78]], "largest_force_eV_per_A": 0.034}, "run_times": ["structure search with the learned potential PET-MAD and D3 (144 atoms): 104 s on 16 vCPUs (Intel Xeon).", "r²SCAN+rVV10 relaxation of a slab in our DFT code, 3 runs (48 to 144 atoms): 68 to 335 s each on 16 vCPUs (AMD EPYC, Intel Xeon).", "r²SCAN+rVV10 single point of a slab in our DFT code, 3 runs (48 to 144 atoms): 63 to 273 s each on 16 vCPUs (AMD EPYC)."]}